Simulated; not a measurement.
{"formula": "LaMgPd2Ge2", "space_group": "P-3m1", "property": "surface energy and work function", "of": {"face": "(1 0 -1 0)", "termination": "half a plane of LaMg, with PdGe at 1.26 Å beneath it as cut"}, "method": {"name": "r²SCAN on a slab", "program": "dft", "known_error": "In our r²SCAN tests, work functions were 0.2 eV too low on average and up to 0.7 (37 faces of 16 crystals), and five elements' mean surface energies within 21% of measurement; compounds' are untested."}, "notes": ["The surface stress is rough: in our test on one face of a metal, it went from 0.8 to 1.9 N/m with the mesh and the thickness.", "The cut leaves half of one plane on each side, and a face that ends in a whole plane can have very different values.", "The slab is bare and stoichiometric. A learned potential (PET-OMat) chose its cut and starting positions, from which r²SCAN relaxed it. A reconstruction may have been missed, and no other thickness was tried."], "structure": {"cell": {"a": 4.353, "c": 7.126}, "sites": [["La", "1a", 0, 0, 0], ["Mg", "1b", 0, 0, 0.5], ["Pd", "2d", "1/3", "2/3", 0.3392], ["Ge", "2d", "1/3", "2/3", 0.7213]], "relaxed_in": "r²SCAN", "starting_structure": "a calculated one from the Alexandria database", "slab": {"atoms": 48, "thickness_A": 15.1, "surface_cell": {"a": 7.13, "b": 8.71, "gamma": 90.0}}}, "values": {"surface_energy_J_per_m2": 1.41, "work_function_eV": 3.32, "tensile_surface_stress_averaged_over_directions_N_per_m": 0.6, "outer_atoms_move_out_from_slab_middle_A": {"La": -0.41, "Mg": -0.18}}, "ground_state": {"method": "r²SCAN", "program": "dft", "energy_above_hull_meV_per_atom": 13, "magnetic_order": "none"}, "notes_on_the_results": {"notes": ["The cut breaks 9.7 La–Ge (3.20 Å), 9.7 La–Pd (3.49 Å), 9.7 Mg–Ge (2.97 Å), 9.7 Mg–Pd (2.76 Å) and 6.4 Pd–Ge (2.55 Å) bonds per nm², for the two new faces together.", "Another cut of this face gives 1.33 J/m², as the mean of its two sides.", "Another cut of this face gives 1.38 J/m², as the mean of its two sides."]}, "run_times": {"this_property": ["The learned potential PET-OMat, first guess at the structure, which DFT may not use (6 atoms): 8 s on 4 vCPUs (AMD EPYC).", "The learned potential PET-OMat, screening and relaxations of candidate slabs, 3 runs (at most 112 atoms): from 28 s (1 face) to 4.0 min (12 faces) on 16 vCPUs (AMD EPYC), summing to 5.2 min.", "r²SCAN relaxation in a fixed cell, 6 runs (cell with vacuum): from 9 s (12 atoms, 81 k-points, 4 steps) to 98 s (48 atoms, 27 k-points, 7 steps) on 16 vCPUs, summing to 5.3 min.", "r²SCAN single point, 8 runs: from 25 s (24 atoms, 104 k-points, cell with vacuum) to 92 s (48 atoms, 52 k-points, cell with vacuum) on 16 vCPUs (AMD EPYC), summing to 5.8 min.", "r²SCAN single point, 4 runs: from 32 s (6 atoms, 1,690 k-points) to 3.7 min (6 atoms, 1,872 k-points) on 4 vCPUs (Intel Xeon), summing to 7.5 min.", "Together these used 4.9 vCPU-hours.", "These runs were for 6 cuts of its faces together."]}}